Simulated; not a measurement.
{"material": "amorphous SiO₂/largely crystalline HfO₂ with an oxide layer of 50% Nd and 50% Sc", "family": "dipole layers between amorphous silica and largely crystalline hafnia", "design": {"dopant": "Sc", "codopant": "Nd", "share": 50}, "added_cations_1e14_per_cm2": {"Nd": 3.63, "Sc": 3.63}, "method": "Learned potentials made this structure. NEP89 quenched the two films, and PET-MAD relaxed them, and then, with every mass set to 25 u, melted the middle of the stack at 5000 K, held it at 3200 K for 4.5 ps, cooled it to 1400 K in 9 ps and then to 100 K, and relaxed it. r²SCAN in our DFT code at 500 eV (PAW, Γ point, dipole correction) then relaxed it for up to 12 steps, towards 0.12 eV/Å. Atoms tagged 0 stayed where the potentials put them, and those tagged 2 moved as one body. The undoped stacks' and crystalline oxides' values were calculated beforehand in our DFT code, with the same PAW files. A threshold shift is the vacuum step of a blank, which is the same stack with a layer of HfO₂, less this stack's. The learned potential is poor for open 4f shells, so it melted La in place of Nd, and only the DFT relaxation tells the two apart. There Nd is trivalent, with its 4f electrons held in the core, so their levels are left out of the gap.", "check_against_measurements": "This method missed its check: for six elements, differences between mean shifts were 0.32 V off, where 0.25 was allowed and predicting no change gives 0.44. That supports a large change's direction, and not its size. The other quantities are unchecked. No measured shift was compared for Nd. Measured with Sc alone, in other stacks: −0.05 V for a whole film of its oxide, with fixed charge taken out (Adachi et al., ECS Transactions 11(4), 157, 2007).", "limits": "There is no silicon channel, gate metal or fixed charge, and the layer was put at the interface by hand. The potentials have no explicit long-range electrostatics. PET-MAD's energies favour large dipoles more than r²SCAN's do, so it probably exaggerates differences between layers. The slab's free faces can set its gap. The melt's height is fixed by an assumed volume for each oxide, which the added thickness mostly repeats.", "note": "This is one small glass. Its step scatters from glass to glass by 0.6 to 1.2 V, depending on the layer, so only the mean of many is a prediction. A state's shares are as our DFT code divides it among the atoms, and another division would give other shares.", "caution": "Some of these results are doubtful; see the notes after them.", "zero_of_the_shifts": "The blank only adds HfO₂ to HfO₂, which should shift nothing, yet its vacuum step lies 0.26 ± 0.05 V from that of the stack with no layer, for an unknown cause. So the zero of these shifts is unsure by about that much, and those from the blank were mostly more negative than the measured ones.", "threshold_shift_of_all_cells_V": {"mean": -0.433, "standard_error": 0.063, "cells": 128, "mean_from_the_stack_with_no_layer": -0.168}, "r2SCAN": {"vacuum_step_hafnia_less_silica_eV": -1.511, "slab_gap_eV": 4.336, "highest_filled_state_shares": {"O": 0.94, "Si": 0.01, "Hf": 0.04, "Nd": 0.02, "Sc": 0.0}, "lowest_empty_state_shares": {"O": 0.41, "Si": 0.0, "Hf": 0.59, "Nd": 0.0, "Sc": 0.01}, "threshold_shift_V": 0.408, "largest_force_left_eV_per_angstrom": 0.081, "dopants": {"Nd": {"effective_coordination_number": 5.73, "oxygen_bond_angstrom": 2.4, "share_of_its_oxygens_on_Si": 0.53, "share_of_its_oxygens_on_Hf": 0.42}, "Sc": {"effective_coordination_number": 4.43, "oxygen_bond_angstrom": 2.047, "share_of_its_oxygens_on_Si": 0.33, "share_of_its_oxygens_on_Hf": 0.6}}, "Si_O_Si_bridges": 42, "oxygens_on_one_Si": 12, "O_O_bonds": 0}, "structure_from_the_learned_potentials": {"cell_angstrom": [10.5, 10.5, 29.0], "elements": "O Si O Si O O Si Si O Si O Si O O O O Si O O O O Si Si O O O Si O O O O O Si O O O O Si O O O O Si O O Si Si Si O O O Si O O Si O O O O O O Si Si O O O O O Si Si Si Si O O O O O Hf O Hf O Hf O O O O Hf O O O Hf O O O Hf Hf O O O O O Hf O O O Hf O O O O O Hf Hf Hf Hf Hf Hf O O Hf O O O O Hf Hf O Hf O O Hf O Hf O O O O Hf Hf Hf O O O O O Nd O Nd O O O O Nd Sc Sc O Sc O O O O Sc O Nd", "tags": "11000111100000111010100001100110101010001001010000001100100111111111110012121112111122121221121111122122122212211212212221221212222211112212121111111111111111111111", "positions_angstrom": [[3.23, 0.095, 12.983], [7.338, 3.691, 10.733], [5.775, 4.204, 5.538], [0.482, 7.724, 6.181], [7.397, 4.171, 7.548], [2.896, 3.729, 9.923], [5.816, 10.099, 10.85], [5.93, 7.709, 12.684], [8.977, 3.401, 10.787], [7.151, 4.893, 6.101], [1.87, 5.605, 8.417], [2.647, 4.184, 8.427], [4.549, 8.046, 6.439], [10.038, 4.964, 7.413], [6.827, 2.623, 9.614], [7.124, 5.15, 10.058], [6.374, 6.53, 9.862], [0.224, 9.252, 5.637], [7.57, 7.702, 9.789], [6.677, 8.81, 7.552], [5.16, 0.946, 11.406], [1.114, 0.074, 6.09], [10.056, 5.0, 5.782], [2.691, 8.866, 8.342], [0.391, 0.531, 7.458], [3.527, 2.981, 17.857], [2.086, 3.402, 11.268], [0.072, 7.45, 7.757], [1.223, 1.496, 5.308], [10.364, 5.963, 9.978], [3.156, 2.548, 12.114], [8.544, 4.627, 5.277], [3.143, 9.388, 9.858], [0.797, 4.043, 5.301], [4.802, 7.92, 13.776], [3.434, 2.932, 5.593], [7.062, 10.29, 9.854], [5.918, 7.465, 7.07], [4.088, 4.281, 7.692], [10.306, 6.548, 5.299], [9.246, 5.208, 15.5], [8.363, 1.619, 7.643], [0.286, 5.98, 8.437], [2.986, 3.156, 15.056], [2.669, 10.062, 6.143], [1.506, 3.805, 15.197], [9.507, 0.617, 8.265], [7.537, 9.067, 8.898], [5.611, 6.534, 8.362], [2.092, 7.518, 6.129], [8.942, 9.605, 8.37], [4.738, 3.371, 6.495], [0.857, 2.436, 11.013], [9.71, 0.999, 9.814], [7.131, 2.637, 8.033], [1.788, 3.089, 7.555], [9.405, 5.74, 12.333], [5.706, 2.26, 7.266], [6.842, 6.506, 6.133], [7.265, 7.295, 13.524], [2.862, 0.446, 10.317], [9.813, 2.018, 11.045], [1.722, 8.56, 12.535], [5.622, 6.849, 11.298], [6.82, 3.62, 12.221], [2.35, 8.232, 13.998], [4.773, 9.241, 9.927], [2.586, 8.547, 11.121], [3.555, 1.028, 11.724], [0.29, 5.822, 11.551], [1.808, 2.898, 5.917], [3.081, 8.616, 6.777], [5.107, 0.744, 15.436], [1.94, 8.952, 23.719], [8.98, 2.573, 19.407], [5.44, 8.949, 23.715], [5.375, 5.384, 20.106], [10.46, 6.628, 19.624], [9.184, 7.858, 16.923], [3.691, 2.552, 23.281], [0.981, 3.344, 16.716], [3.571, 1.765, 19.581], [4.33, 8.591, 16.4], [7.027, 1.804, 17.643], [3.693, 4.021, 21.89], [7.192, 4.02, 21.899], [3.878, 6.646, 19.528], [1.949, 6.508, 23.663], [5.714, 7.626, 19.004], [0.19, 4.024, 21.902], [7.19, 2.547, 23.285], [0.498, 3.151, 14.136], [1.92, 0.253, 19.95], [8.94, 6.508, 23.67], [1.912, 9.578, 17.92], [0.099, 1.428, 19.626], [3.726, 0.41, 18.033], [8.614, 7.731, 19.571], [8.975, 5.296, 20.099], [1.944, 3.7, 23.711], [7.194, 1.295, 21.699], [5.227, 9.343, 18.163], [3.699, 6.55, 21.705], [0.183, 1.298, 21.704], [0.275, 5.612, 17.902], [5.443, 5.139, 22.187], [0.188, 9.27, 21.905], [7.193, 6.548, 21.708], [3.364, 5.849, 17.706], [3.689, 9.27, 21.898], [8.938, 3.699, 23.719], [7.166, 6.212, 19.489], [1.99, 4.363, 18.19], [3.692, 7.801, 23.292], [3.563, 1.689, 16.259], [0.19, 7.803, 23.298], [8.94, 5.14, 22.195], [3.336, 8.503, 18.96], [5.442, 1.256, 23.651], [7.19, 7.8, 23.295], [3.689, 1.295, 21.699], [8.897, 0.069, 20.012], [7.192, 9.267, 21.901], [5.442, 6.506, 23.664], [10.489, 6.673, 15.899], [0.189, 2.552, 23.289], [0.068, 0.263, 17.899], [5.441, 10.384, 22.182], [0.192, 6.55, 21.713], [8.938, 8.951, 23.723], [1.939, 10.387, 22.188], [5.438, 3.698, 23.712], [9.066, 9.259, 18.406], [9.714, 7.81, 14.458], [5.679, 10.488, 19.853], [0.472, 8.472, 18.968], [1.939, 1.26, 23.656], [8.939, 10.387, 22.189], [7.015, 1.645, 19.612], [1.943, 5.14, 22.189], [2.231, 0.234, 15.93], [8.936, 1.257, 23.662], [1.682, 5.466, 15.305], [1.959, 5.634, 19.963], [5.351, 2.6, 19.898], [10.441, 0.758, 14.411], [1.502, 4.794, 11.859], [8.661, 3.876, 13.58], [6.392, 9.202, 12.087], [0.786, 7.27, 12.073], [8.474, 2.229, 15.343], [1.603, 7.966, 16.628], [8.767, 3.75, 17.299], [7.925, 8.245, 15.388], [3.126, 7.019, 15.892], [7.299, 5.335, 17.803], [3.88, 9.57, 14.549], [7.162, 9.55, 17.303], [8.24, 10.036, 14.758], [0.541, 9.681, 12.663], [1.666, 2.839, 19.556], [7.134, 0.861, 15.894], [9.362, 1.479, 12.489], [9.071, 8.294, 12.332]]}, "structure_after_r2SCAN": {"cell_angstrom": [10.5, 10.5, 29.0], "elements": "O Si O Si O O Si Si O Si O Si O O O O Si O O O O Si Si O O O Si O O O O O Si O O O O Si O O O O Si O O Si Si Si O O O Si O O Si O O O O O O Si Si O O O O O Si Si Si Si O O O O O Hf O Hf O Hf O O O O Hf O O O Hf O O O Hf Hf O O O O O Hf O O O Hf O O O O O Hf Hf Hf Hf Hf Hf O O Hf O O O O Hf Hf O Hf O O Hf O Hf O O O O Hf Hf Hf O O O O O Nd O Nd O O O O Nd Sc Sc O Sc O O O O Sc O Nd", "tags": "11000111100000111010100001100110101010001001010000001100100111111111110012121112111122121221121111122122122212211212212221221212222211112212121111111111111111111111", "positions_angstrom": [[2.917, 0.025, 12.945], [7.293, 3.685, 10.701], [5.775, 4.204, 5.538], [0.482, 7.724, 6.181], [7.397, 4.171, 7.548], [2.784, 3.656, 9.914], [5.791, 10.007, 10.866], [5.832, 7.633, 12.541], [8.917, 3.345, 10.844], [7.151, 4.893, 6.101], [1.87, 5.605, 8.417], [2.647, 4.184, 8.427], [4.549, 8.046, 6.439], [10.038, 4.964, 7.413], [6.791, 2.614, 9.596], [7.193, 5.154, 10.024], [6.382, 6.496, 9.819], [0.224, 9.252, 5.637], [7.573, 7.685, 9.771], [6.677, 8.81, 7.552], [5.104, 0.747, 11.606], [1.114, 0.074, 6.09], [10.056, 5.0, 5.782], [2.691, 8.866, 8.342], [0.391, 0.531, 7.458], [2.957, 2.732, 17.788], [2.032, 3.306, 11.292], [0.072, 7.45, 7.757], [1.223, 1.496, 5.308], [10.297, 5.82, 9.95], [3.167, 2.495, 12.096], [8.544, 4.627, 5.277], [3.079, 9.363, 9.869], [0.797, 4.043, 5.301], [4.708, 8.097, 13.537], [3.434, 2.932, 5.593], [6.956, 10.292, 9.792], [5.918, 7.465, 7.07], [4.088, 4.281, 7.692], [10.306, 6.548, 5.299], [8.693, 4.972, 15.407], [8.363, 1.619, 7.643], [0.286, 5.98, 8.437], [2.54, 3.009, 15.016], [2.669, 10.062, 6.143], [1.041, 3.609, 15.11], [9.507, 0.617, 8.265], [7.537, 9.067, 8.898], [5.611, 6.534, 8.362], [2.092, 7.518, 6.129], [8.942, 9.605, 8.37], [4.738, 3.371, 6.495], [0.791, 2.315, 11.179], [9.71, 1.001, 9.8], [7.131, 2.637, 8.033], [1.788, 3.089, 7.555], [9.328, 5.556, 12.357], [5.706, 2.26, 7.266], [6.842, 6.506, 6.133], [7.03, 7.041, 13.445], [2.878, 0.44, 10.282], [9.73, 1.941, 11.092], [1.487, 8.471, 12.474], [5.516, 6.763, 11.184], [6.623, 3.614, 12.12], [2.154, 8.019, 13.895], [4.692, 9.133, 10.036], [2.352, 8.565, 11.07], [3.471, 0.942, 11.756], [0.192, 5.665, 11.533], [1.808, 2.898, 5.917], [3.081, 8.616, 6.777], [4.619, 0.556, 15.398], [1.312, 8.661, 23.581], [8.41, 2.332, 19.281], [4.812, 8.659, 23.577], [4.754, 5.123, 19.971], [9.828, 6.37, 19.512], [8.55, 7.542, 16.86], [3.063, 2.262, 23.143], [0.443, 3.127, 16.594], [2.994, 1.487, 19.465], [3.832, 8.328, 16.25], [6.503, 1.639, 17.524], [3.065, 3.731, 21.752], [6.564, 3.73, 21.761], [3.273, 6.406, 19.397], [1.321, 6.218, 23.526], [5.113, 7.357, 18.846], [-0.438, 3.734, 21.765], [6.562, 2.257, 23.148], [0.096, 2.918, 14.027], [1.307, -0.036, 19.805], [8.312, 6.217, 23.533], [1.304, 9.355, 17.825], [-0.508, 1.172, 19.498], [3.158, 0.155, 17.904], [8.002, 7.471, 19.468], [8.351, 5.027, 19.967], [1.316, 3.41, 23.573], [6.566, 1.005, 21.562], [4.66, 9.086, 18.022], [3.07, 6.259, 21.567], [-0.446, 1.008, 21.567], [-0.328, 5.323, 17.812], [4.815, 4.848, 22.049], [-0.44, 8.98, 21.767], [6.565, 6.258, 21.57], [2.756, 5.598, 17.604], [3.061, 8.979, 21.76], [8.31, 3.408, 23.581], [6.546, 5.938, 19.34], [1.417, 4.103, 18.11], [3.064, 7.51, 23.154], [3.023, 1.479, 16.171], [-0.438, 7.513, 23.161], [8.312, 4.849, 22.057], [2.756, 8.258, 18.806], [4.813, 0.965, 23.513], [6.562, 7.51, 23.157], [3.061, 1.004, 21.561], [8.269, -0.184, 19.885], [6.564, 8.977, 21.763], [4.814, 6.215, 23.527], [9.931, 6.403, 15.878], [-0.439, 2.261, 23.151], [-0.557, 0.002, 17.768], [4.813, 10.093, 22.044], [-0.436, 6.26, 21.575], [8.31, 8.661, 23.585], [1.311, 10.097, 22.05], [4.81, 3.407, 23.574], [8.456, 8.995, 18.294], [9.346, 7.664, 14.476], [5.088, 10.225, 19.714], [-0.131, 8.199, 18.843], [1.31, 0.969, 23.518], [8.31, 10.097, 22.051], [6.44, 1.39, 19.482], [1.315, 4.85, 22.051], [1.623, 0.099, 15.838], [8.308, 0.966, 23.524], [1.139, 5.27, 15.193], [1.35, 5.367, 19.853], [4.765, 2.319, 19.792], [9.972, 0.557, 14.405], [1.442, 4.7, 11.878], [8.385, 3.679, 13.527], [6.538, 9.029, 11.948], [0.62, 7.16, 11.973], [8.031, 2.071, 15.269], [1.033, 7.759, 16.523], [8.203, 3.505, 17.186], [7.472, 8.073, 15.26], [2.546, 6.831, 15.79], [6.692, 5.029, 17.681], [3.583, 9.412, 14.453], [6.603, 9.346, 17.19], [7.875, 9.893, 14.765], [0.24, 9.497, 12.701], [1.067, 2.556, 19.452], [6.665, 0.699, 15.788], [9.098, 1.336, 12.432], [8.914, 7.97, 12.314]]}, "notes_on_the_results": {"known_limit": "Where our DFT code holds a lanthanide's 4f shell in the core, it uses pslibrary's PAW files with an added f projector. That projector was set by agreement with VASP, so a repeat in VASP isn't wholly independent. "}, "run_times": ["melt and quench of 2 cells with the learned potential PET-MAD, 64 runs (164 atoms): 2,202 to 6,378 s each on 4 vCPUs (AMD EPYC, Intel Xeon).", "r²SCAN relaxation in our DFT code, 128 runs (164 atoms): 132 to 704 s each on 16 vCPUs (AMD EPYC, Intel Xeon).", "HSE06 single point in our DFT code, 4 runs (164 atoms): 435 to 778 s each on 16 vCPUs (AMD EPYC)."]}